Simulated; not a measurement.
{"formula": "MnSnSe3", "space_group": "P2_1/m", "property": "one free layer's structure and bands, and the energy to peel it off the crystal", "method": {"name": "r²SCAN+rVV10", "program": "dft", "known_error": "Layers with moments or a Hubbard U are all but untested against measurement, and in our tests of r²SCAN+rVV10 on others its exfoliation energies lay within the wide scatter of measurements for three crystals and 35% under the one measurement for a fourth, and of gapless layers only graphene has been compared, whose work function it put 0.3 eV too low."}, "notes": ["The layer's values leave out spin–orbit coupling.", "The free layer keeps the order of spins that it has within the crystal, and no other was tried.", "r²SCAN can give a metal moments that the real one lacks, so the layer's may be false, and so may the bands that it has with them.", "The shortest contact between the crystal's layers is Se–Se.", "The layer was relaxed with about 14 Å of vacuum between its images, keeping its symmetry, and wasn't tested for distortions or unstable vibrations. Its cell is converged to about 0.3% by its stress, with any steps made between relaxations in fixed cells.", "The space group and the ground state are the bulk crystal's, as are the sizes of the errors in the later notes, though their warnings about the method hold for the layer too.", "The remaining notes are on the crystal's structure and ground state.", "Without a U, r²SCAN+rVV10 can turn an insulating sulfide or selenide with moments into a metal, as r²SCAN did GaV₄S₈ in our tests, though most such metals had no gap in HSE06 either.", "r²SCAN+rVV10 can give a metal moments that are too large, or that the real one lacks, and can choose the wrong order."], "caution": "Some of these results are doubtful; see the notes after them.", "structure": {"free_layer": {"layer_group_in_its_standard_setting": "p2_1/m11", "cell": {"a": 3.821, "b": 13.283, "gamma": 90.0}, "columns": ["element", "x", "y", "height_Å", "moment_within_its_sphere_μB"], "atoms": [["Mn", 0.75, 0.0408, -1.69, -4.11], ["Mn", 0.75, 0.5408, -1.69, 4.11], ["Mn", 0.25, 0.4592, 1.69, 4.11], ["Mn", 0.25, 0.9592, 1.69, -4.11], ["Sn", 0.25, 0.2892, -1.866, 0.0], ["Sn", 0.25, 0.7892, -1.866, 0.0], ["Sn", 0.75, 0.2108, 1.866, 0.0], ["Sn", 0.75, 0.7108, 1.866, 0.0], ["Se", 0.75, 0.1982, -3.22, -0.03], ["Se", 0.75, 0.6982, -3.22, 0.03], ["Se", 0.25, 0.4639, -3.038, -0.02], ["Se", 0.25, 0.9639, -3.038, 0.02], ["Se", 0.25, 0.1214, -0.042, 0.09], ["Se", 0.25, 0.6214, -0.042, -0.09], ["Se", 0.75, 0.3786, 0.042, -0.09], ["Se", 0.75, 0.8786, 0.042, 0.09], ["Se", 0.75, 0.0361, 3.038, 0.02], ["Se", 0.75, 0.5361, 3.038, -0.02], ["Se", 0.25, 0.3018, 3.22, 0.03], ["Se", 0.25, 0.8018, 3.22, -0.03]], "relaxed_in": "r²SCAN+rVV10"}, "bulk_crystal": {"cell": {"a": 6.655, "b": 3.821, "c": 9.356, "beta": 90.6}, "sites": [["Mn", "2e", 0.0782, 0.25, 0.3199], ["Sn", "2e", 0.4214, 0.25, 0.698], ["Se", "2e", 0.075, 0.25, 0.8261], ["Se", "2e", 0.3899, 0.25, 0.1585], ["Se", "2e", 0.7633, 0.25, 0.5048]], "relaxed_in": "r²SCAN+rVV10", "starting_structure": "a calculated one from the Alexandria database"}}, "values": {"exfoliation_energy_meV_per_Å2": 18.5, "exfoliation_energy_meV_per_atom": 47, "exfoliation_energy_from_a_better_stacking_meV_per_Å2": 19.9, "layer_band_gap_eV": 0.0, "layer_states_at_fermi_level_per_eV_per_atom": 0.27, "layer_band_overlap_eV": 0.41, "layer_work_function_eV": 5.69, "layer_magnetic_order": "antiferromagnetic", "layer_thickness_between_outermost_nuclei_Å": 6.44, "layer_strain_when_freed_percent": {"least": -0.2, "greatest": 0.0}, "layer_spacing_in_the_crystal_Å": 9.36, "shortest_contact_between_layers_Å": 3.73}, "ground_state": {"method": "r²SCAN+rVV10", "program": "dft", "energy_above_hull_meV_per_atom": 52, "magnetic_order": "antiferromagnetic"}, "notes_on_the_results": {"notes": ["By an estimate from runs of rigid layers, the crystal would gain 1.5 meV/Å² by sliding its layers to another stacking.", "The layer's bands overlap only slightly, and the method makes gaps too narrow, so the real layer may have one.", "The cell given is the layer's magnetic one, with 2 times the area of its chemical cell."]}, "run_times": {"this_property": ["r²SCAN+rVV10 single point, 12 runs (20 atoms, spin-polarised): from 40 s (75 k-points, cell with vacuum) to 3.0 min (525 k-points) on 16 vCPUs (AMD EPYC), summing to 24 min.", "r²SCAN+rVV10 relaxation in a fixed cell, 4 runs (20 atoms, 75 k-points, spin-polarised, cell with vacuum): from 36 s to 75 s (both of those: 5 steps) on 16 vCPUs (AMD EPYC), summing to 3.7 min.", "r²SCAN+rVV10 single point with band energies, 3 runs (20 atoms, 75 k-points, spin-polarised, cell with vacuum): from 58 s (bands at 15 k-points) to 3.0 min (bands at 93 k-points) on 16 vCPUs (AMD EPYC), summing to 5.8 min.", "Together these used 8.9 vCPU-hours."]}}